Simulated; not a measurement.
{"formula": "Na3Mn2Cl8", "space_group": "C2/m", "property": "magnetic ground state among collinear orders", "method": {"name": "r²SCAN+U+rVV10 (U = 1.7 eV on Mn)", "program": "dft", "known_error": "On oxides and halides with a U in our tests, it told rightly whether a magnet has a net moment or is an antiferromagnet in 158 of 184, missed measured ordered moments by 0.3 μB on average, and gave an order to 10 of 11 that really have none. Its competing phases and elements may have used any of our builds. Put on one zero, their energies agreed within 0.13 meV per atom in nine of ten, but about one magnetic run in fifty ended in another state."}, "notes": ["The moments are spins alone, and a site's is that within a sphere whose radius is about 0.4 of its atom's shortest bond.", "A label such as Cl2 counts that element's sites, in the structure's order.", "The polarisation is averaged over about 0.1 eV."], "caution": "Some of these results are doubtful; see the notes after them.", "structure": {"cell": {"a": 13.132, "b": 7.536, "c": 6.343, "beta": 107.05}, "sites": [["Na", "2a", 0, 0, 0], ["Na", "4h", 0, 0.2592, 0.5], ["Mn", "4i", 0.2506, 0, 0.502], ["Cl", "4i", 0.1332, 0, 0.7271], ["Cl", "4i", 0.3607, 0, 0.2712], ["Cl", "8j", 0.1413, 0.2467, 0.263]], "relaxed_in": "r²SCAN+U+rVV10 (U = 1.7 eV on Mn)", "starting_structure": "a calculated one from the Alexandria database"}, "values": {"magnetic_order": "ferromagnetic", "kind_of_order_is_decided_in_this_method": true, "net_moment_μB_per_formula_unit": 9.0, "magnetisation_T": 0.35, "site_moments_μB": {"Mn": 4.15, "Cl2": -0.04}, "spin_polarisation_at_fermi_level_percent": 100, "whole_band_gap_of_the_insulating_spin_eV": 4.37, "list_of_orders": [{"order": "parallel spins", "energy_meV_per_magnetic_atom": 0}, {"order": "spins opposed in none of the Mn–Mn pairs at 3.77 Å, none at 6.34 Å and all at 6.56 Å", "energy_meV_per_magnetic_atom": 5.3}, {"order": "spins opposed in none of the Mn–Mn pairs at 3.77 Å, half at 6.34 Å and none at 6.56 Å", "energy_meV_per_magnetic_atom": 6.9}, {"order": "spins opposed in all of the Mn–Mn pairs at 3.77 Å, all at 6.34 Å and all at 6.56 Å", "energy_meV_per_magnetic_atom": 7.5}]}, "ground_state": {"method": "r²SCAN+U+rVV10", "program": "dft", "energy_above_hull_meV_per_atom": 56}, "notes_on_the_results": {"notes": ["By their coarse meshes of k-points, the list's energies can be several meV off.", "The crystal's relaxation moved far from the starting structure.", "This is the lowest state found from 19 collinear starts. The list's distances and energies, per Mn, are from rougher runs with fewer k-points, on the structure relaxed from parallel spins. With the full k-points, and relaxed only where that promised a gain, the best other state lies 5.0 meV per Mn higher. The list leaves out further states, from +9.6 up.", "The electrons with a U may settle in several states, and this is the lowest that a search found in this cell.", "It is a half-metal, with its gap in the minority spin.", "The crystal comes out as a metal with its U, which suits insulators: a U favours moments, and an order of charges or orbitals that would open a gap can be missed."]}}